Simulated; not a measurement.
{"formula": "AgW(PO4)2", "space_group": "C2/m", "property": "relaxed structure and formation energy", "method": {"name": "r²SCAN+U (U = 3 eV on W)", "program": "dft", "known_error": "On oxides and halides with a U in our tests, it missed measured formation enthalpies by 0.03 eV per atom and volumes by 1% on average. Its competing phases and elements may have used any of our builds. Put on one zero, their energies agreed within 0.13 meV per atom in nine of ten, but about one magnetic run in fifty ended in another state."}, "notes": ["A learned potential took the relaxation's first steps, and DFT finished it. No distortion of lower symmetry was looked for, except any that an order of spins or orbitals brings, so the crystal may be unstable against one.", "The values with spin–orbit coupling rest on a further run, with no atom moved and the spins started along c. All the others leave it out.", "The hull is built from a list of measured and predicted phases of these elements, in the same method. Most of those were relaxed by a learned potential and then loosely by DFT, which in a few left the potential's cell as it was.", "The energies of the metals with a U, and of O₂, F₂ and Cl₂, each have a shift that is fitted to measured formation enthalpies.", "A label such as O1 counts that element's sites, in the structure's order.", "Through its 6 O, Ag shares edges with 2 W, and corners with 6 P. Through its 6 O, W shares edges with 2 Ag, and corners with 6 P. Through its 4 O, P shares corners with 3 Ag and 3 W.", "The formation energy is relative to fcc Ag, W's fitted energy, black P (measured enthalpies usually start from red P or else from white P, which lies higher) and O₂'s fitted energy.", "Our list of phases has no other structure of this formula, so none was compared.", "Its gap is called direct or indirect in the zone of the magnetic cell, which is twice as large as the crystal's primitive cell and folds its bands.", "The formation energy isn't corrected for spin–orbit coupling.", "The gap in r²SCAN+U may be too narrow, but a U on Mo or W can also open a gap in a crystal that is really a metal.", "The magnetic orders were compared without spin–orbit coupling, which is strong on W, and can change which is lowest.", "r²SCAN+U can choose the wrong magnetic order, or give one to a crystal that really has none.", "A U can give moments to a compound with one d electron that really has none, as it does the metal SrVO₃, and VO₂, whose ions really pair.", "With a U, an order of the d orbitals can distort a crystal far more than it really does."], "caution": "Some of these results are doubtful; see the notes after them.", "structure": {"cell": {"a": 8.373, "b": 5.285, "c": 7.802, "beta": 96.47}, "sites": [["Ag", "2a", 0, 0, 0], ["W", "2c", 0, 0, 0.5], ["P", "4i", 0.3299, 0, 0.2962], ["O", "4i", 0.2216, 0, 0.4456], ["O", "4i", 0.2439, 0, 0.1199], ["O", "8j", 0.058, 0.2648, 0.6721]], "relaxed_in": "r²SCAN+U (U = 3 eV on W)", "before_relaxation": {"source": "a calculated one from the Alexandria database", "space_group": "P-3m1", "cell": {"a": 5.26, "c": 7.103}, "sites": [["Ag", "1a", 0, 0, 0], ["W", "1b", 0, 0, 0.5], ["P", "2d", "1/3", "2/3", 0.249], ["O", "2d", "1/3", "2/3", 0.0398], ["O", "6i", 0.1749, 0.8251, 0.3349]]}}, "values": {"formation_energy_eV_per_atom": -2.079, "energy_above_hull_meV_per_atom": 29, "band_gap_eV": 1.56, "gap_is_direct": false, "least_direct_gap_eV": 1.66, "density_g_per_cm3": 4.66, "volume_Å3_per_atom": 14.29, "magnetic_order": "antiferromagnetic", "kind_of_order_is_decided_in_this_method": true, "net_moment_μB_per_formula_unit": 0.0, "band_gap_with_spin_orbit_eV": 1.49, "dimensions_of_bonding": 3, "is_polar": false, "nearest_neighbours_Å": {"P–O": 1.48, "W–O": 1.95, "Ag–O": 2.15}, "neighbours": {"Ag": "6 O (2 at 2.15 and 4 at 3.00 Å, the nearest two 180° apart) [4 more O at 3.59 Å]", "W": "6 O (2 at 1.95 and 4 at 1.96 Å) [WO₆ octahedron]", "P": "4 O (1 at 1.48 and 3 at 1.56 Å)", "O1": "1 P at 1.56 Å and 1 W at 1.95 Å (P–O–W 144°)", "O2": "1 P at 1.48 Å and 1 Ag at 2.15 Å (P–O–Ag 138°)", "O3": "1 P at 1.56 Å, 1 W at 1.96 Å (P–O–W 141°) and 1 Ag at 3.00 Å"}, "shortest_distances_of_other_pairs_Å": {"Ag–W": 3.9}, "lowest_mixture_of_other_formulas": [{"formula": "WO(PO4)", "space_group": "P2_12_12_1", "share_of_atoms": 0.583, "formation_energy_eV_per_atom": -2.329, "structure_is_from": "the Materials Project"}, {"formula": "AgPO3", "space_group": "P2_1/c", "share_of_atoms": 0.417, "formation_energy_eV_per_atom": -1.797, "structure_is_from": "the Materials Project"}], "energy_above_that_mixture_meV_per_atom": 29}, "notes_on_the_results": {"notes": ["The crystal's relaxation began in space group P-3m1 with 12 atoms in the primitive cell, and didn't keep that symmetry.", "Occupations of the d shells' natural orbitals, out of 1 for each spin, with U = 3 eV on W: W, majority 0.97, 0.36, 0.35, 0.28, 0.27 and minority 0.34 × 2, 0.25, 0.24, 0.18.", "The electrons with a U may settle in several states, and this is the lowest that a search found in this cell. The orbitals with a U have less symmetry than the starting structure, and the atoms were free to follow."]}, "run_times": {"relaxation_and_ground_state": ["The learned potential PET-MAD, first guess at the structure, which DFT may not use (12 atoms): 17 s on 4 vCPUs (AMD EPYC).", "r²SCAN+U single point, 19 runs: from 8 s (12 atoms, 144 k-points, light settings) to 24 s (24 atoms, 30 k-points, spin-polarised, light settings) on 4 vCPUs (AMD EPYC), summing to 4.5 min.", "r²SCAN+U single point, 16 runs (spin-polarised): from 9 s (24 atoms, 36 k-points, light settings) to 31 s (24 atoms, 144 k-points) on 16 vCPUs, summing to 4.4 min.", "r²SCAN+U search for the lowest filling of the orbitals, 3 runs (spin-polarised, light settings): from 14 s (24 atoms, 8 k-points) to 95 s (12 atoms, 18 k-points) on 4 vCPUs (AMD EPYC), summing to 2.8 min.", "r²SCAN+U relaxation, 5 runs (spin-polarised): from 9 s (24 atoms, 32 k-points, 2 steps) to 47 s (24 atoms, 36 k-points, 18 steps) on 16 vCPUs (AMD EPYC), summing to 99 s.", "r²SCAN+U single point with band energies, 4 runs (24 atoms, spin-polarised): from 11 s (20 k-points, bands at 13 k-points) to 50 s (120 k-points, bands at 131 k-points) on 16 vCPUs (AMD EPYC), summing to 2.1 min.", "r²SCAN+U+SOC single point with band energies (24 atoms, 20 k-points, bands at 13 k-points): 33 s on 16 vCPUs (AMD EPYC).", "Together these used 2.8 vCPU-hours."]}}